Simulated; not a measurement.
{"formula": "ScIn2I5", "space_group": "Cm", "property": "electric field gradients and quadrupole couplings", "method": {"name": "r²SCAN+rVV10", "program": "dft", "known_error": "In our tests on 74 crystals, 83 quadrupole couplings of various elements lay typically 10% from the measured ones, and within 25% four times in five, though small ones can be far off."}, "notes": ["The gradients are for atoms at rest. Vzz is the tensor's principal value of largest size. A coupling is the size of eQVzz/h, for the isotope's tabulated quadrupole moment Q (Stone, IAEA, INDC(NDS)-0833, 2021). A site's number counts its element's sites in the structure's order.", "Spin–orbit coupling is left out, which can move the gradients at and beside In and I. In our tests it moved some heavy elements' by next to nothing, and Bi's in Bi₂Se₃ by over half.", "The remaining notes are on the crystal's structure and ground state.", "The gap of a halide in r²SCAN+rVV10 is typically 25 to 35% too narrow, by our tests.", "With spin–orbit coupling a gap in r²SCAN+rVV10 is usually too narrow, so it needn't be nearer the real one than the gap without."], "caution": "Some of these results are doubtful; see the notes after them.", "values": {"sites": {"Sc": {"Vzz_1e21_V_per_m2": 3.08, "asymmetry": 0.37, "isotope": "45Sc", "quadrupole_coupling_size_MHz": 16.4, "highest_NQR_line_MHz": 3.47}, "In": {"Vzz_1e21_V_per_m2": 4.27, "asymmetry": 0.9, "isotope": "115In", "quadrupole_coupling_size_MHz": 79.8, "highest_NQR_line_MHz": 12.4}, "I1": {"Vzz_1e21_V_per_m2": 13.3, "asymmetry": 0.8, "Vzz_axis": "along c (towards a neighbouring Sc)", "isotope": "127I", "quadrupole_coupling_size_MHz": 221, "highest_NQR_line_MHz": 60.5}, "I2": {"Vzz_1e21_V_per_m2": 14.9, "asymmetry": 0.28, "Vzz_axis": "towards a neighbouring Sc", "isotope": "127I", "quadrupole_coupling_size_MHz": 248, "highest_NQR_line_MHz": 73.4}, "I3": {"Vzz_1e21_V_per_m2": 7.24, "asymmetry": 1.0, "isotope": "127I", "quadrupole_coupling_size_MHz": 120, "highest_NQR_line_MHz": 31.9}, "I4": {"Vzz_1e21_V_per_m2": -12.2, "asymmetry": 0.4, "Vzz_axis": "at 84° to its shortest bond (to Sc)", "isotope": "127I", "quadrupole_coupling_size_MHz": 204, "highest_NQR_line_MHz": 59.3}}}, "structure": {"cell": {"a": 8.354, "b": 12.886, "c": 6.843, "beta": 116.5}, "sites": [["Sc", "2a", 0, 0, 0], ["In", "4b", 0.0736, 0.2872, 0.6322], ["I", "2a", -0.0223, 0, 0.5871], ["I", "2a", 0.3604, 0, 0.2861], ["I", "2a", 0.6369, 0, 0.9221], ["I", "4b", 0.4909, 0.279, 1.0451]], "relaxed_in": "r²SCAN+rVV10", "starting_structure": "a calculated one from the Alexandria database"}, "ground_state": {"method": "r²SCAN+rVV10", "program": "dft", "energy_above_hull_meV_per_atom": 99, "magnetic_order": "none"}, "notes_on_the_results": {"notes": ["By Löwdin's projections, I1's p orbital along the axis of Vzz holds 1.71 electrons, and the two across it 1.81 each on average; I2's p orbital along the axis of Vzz holds 1.69 electrons, and the two across it 1.82 each on average; I4's p orbital along the axis of Vzz holds 1.80 electrons, and the two across it 1.73 each on average. These counts move charge from anions to cations, so they compare only between sites with like neighbours, and to about 0.03 electron. In our tests an imbalance of under 0.2 electron followed the gradient poorly.", "Where the asymmetry is near 1, Vzz's sign and axis say little.", "The remaining notes are on the crystal's structure and ground state.", "The crystal's relaxation moved far from the starting structure."]}, "run_times": {"this_property": ["r²SCAN+rVV10 single point with electric field gradients (8 atoms, 120 k-points): 58 s on 4 vCPUs (Intel Xeon).", "r²SCAN+rVV10 single point (8 atoms, 120 k-points): 69 s on 4 vCPUs (Intel Xeon).", "Together these used 8.5 vCPU-minutes."]}}